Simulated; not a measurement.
{"reaction": "B(OH)2 → B(OH) + OH", "what": "Loss of OH from dihydroxoboron as a radical, in the gas", "ligands": {"OH": "hydroxo"}, "about": "Each species is calculated as one uncharged molecule in vacuum, in its lowest form found, whatever its form in a real solid, liquid or vapour. Molecules are chosen to fill series, and some have never been made.", "series": ["Loss of OH from M(OH)2 as a radical, in the gas", "Loss of X from BX2 as a radical, in the gas", "Loss of OH from B(OH)ₙ as a radical, in the gas"], "method": {"program": "The DFT code, in Gaussian basis sets, with all electrons and scalar relativity (X2C).", "structures": "Shapes, conformers and spins were searched with the learned potential OrbMol-v2. The lowest few of each spin were then relaxed in PBE0-D3(BJ), which also gave the harmonic vibrations. That used x2c-TZVPPall on C and H, and the energies' basis on other atoms.", "energies": "Single points on those structures, each with a search for lower electronic states, in x2c-TZVPPall (quadruple zeta from K on) with added diffuse functions, and with no counterpoise correction. Open shells are unrestricted, and so is a singlet where that lowers it. Each species has the spin that is lowest in ωB97M-V, which is the main method. ωB97M(2) is a double hybrid.", "CCSD(T)": "On restricted Hartree–Fock orbitals, in x2c-TZVPPall, plus MP2's change on going to x2c-QZVPPall with added diffuse functions. Hf to Hg instead have cc-pwCVTZ-PP and cc-pwCVQZ-PP, with core potentials. The valence is correlated, with any shells just under it, and the rest is frozen. It isn't extrapolated to a complete basis.", "thermal_terms": "An ideal gas at 1 bar, of rigid rotors with PBE0-D3(BJ)'s unscaled harmonic vibrations. The entropy of modes under about 100 cm⁻¹ is damped by Grimme's formula. Only one conformer counts, so entropies and free energies of floppy molecules are rough. All the methods share these terms, and the spin–orbit shift.", "charges_and_bond_orders": "Intrinsic charges and spin populations come from the DFT code's own form of intrinsic atomic orbitals, and bond orders are Wiberg–Mayer indices in similar orbitals.", "spin_orbit_coupling": "Only degenerate radicals' first-order lowering is counted, from their PBE0 orbitals, or for a free atom from the DFT code's built-in PBE atom."}, "check_against_measurements": "This reaction counts as unchecked, as the check had too few cases like it. On 36 measured main-group bond enthalpies (nearly all to H, halogens or alkyls, and none of them to Ga or In), ωB97M-V is off by a mean of 10 kJ/mol (3.1%), and passes the marks that were set beforehand.", "check_of_the_search": "Of 139 random reactions that were searched again, with 2.5 times the effort and other random starts, 0 of 263 species and 2 of 32 saddles came out over 4 kJ/mol lower. The largest fall in a barrier was 41 kJ/mol (13%). The reaction enthalpies moved by a mean of 0.1 kJ/mol (0.04%). That leaves out 1 whose repeat hadn't ended.", "products_less_reactants": {"enthalpy_at_298_K_kJ_per_mol": {"ωB97M-V": 399.6, "PBE0-D3(BJ)": 430.1, "r²SCAN-D4": 439.2, "ωB97M(2)": 410.9, "CCSD(T)": 401.9}, "agreement": "The 5 values agree on its sign. They span 40 kJ/mol, or 10% of ωB97M-V's.", "its_parts_kJ_per_mol": {"ωB97M-V electronic energy": 418.6, "spin–orbit shift": -0.8, "PBE0-D3(BJ) zero-point energy": -25.7, "heating to 298 K": 7.6}, "PBE0-D3(BJ)_entropy_at_298_K_J_per_mol_K": 149, "ωB97M-V_Gibbs_energy_at_1_bar_kJ_per_mol": {"298 K": 355, "500 K": 324, "700 K": 294}, "D3(BJ)_dispersion's_part_of_PBE0's_value_kJ_per_mol": 1.8}, "the_broken_bond_in_PBE0-D3(BJ)": {"ligand": "OH", "distances_Å": {"B–O": 1.348}, "bond_order": 1.23, "relaxed_force_constant_N_per_m": 651, "ligand's_intrinsic_charge_e": -0.19, "ligand's_Bader_charge_e": -0.81, "electronic_energy_to_part_the_unrelaxed_fragments_kJ_per_mol": 456, "their_relaxation_afterwards_kJ_per_mol": {"the rest": -7, "the ligand": -1}}, "ceilings_on_the_rate": {"method": "A rough ceiling, as no path was searched: the equilibrium constant, times the rate at which the two products would rejoin if every collision of hard spheres 5 Å across did so, and at most kT/h. A barrier to rejoining, a change of spin or the need to line up makes the real rate lower, perhaps by powers of ten. It's the forward rate alone, in the high-pressure limit, so a small molecule at a reactor's pressure can be far slower, and a surface far faster. The rates aren't checked against measurements, and an error of 10 kJ/mol changes one 8-fold at 300 °C. The methods share their entropies, whose error can be tenfold too, and isn't in the spread.", "200 °C": {"log10_of_the_rate_per_s": {"ωB97M-V": -26.2, "PBE0-D3(BJ)": -29.6, "r²SCAN-D4": -30.6, "ωB97M(2)": -27.4, "CCSD(T)": -26.4}, "spread_across_methods_in_powers_of_ten": 4.4, "in_ωB97M-V": {"set_by": "the products' parting", "ΔH_kJ_per_mol": 401, "log10_of_the_prefactor_of_exp(−ΔH/RT)_per_s": 18.1}}, "300 °C": {"log10_of_the_rate_per_s": {"ωB97M-V": -18.5, "PBE0-D3(BJ)": -21.3, "r²SCAN-D4": -22.1, "ωB97M(2)": -19.5, "CCSD(T)": -18.7}, "spread_across_methods_in_powers_of_ten": 3.6, "in_ωB97M-V": {"set_by": "the products' parting", "ΔH_kJ_per_mol": 401, "log10_of_the_prefactor_of_exp(−ΔH/RT)_per_s": 18.1}}, "400 °C": {"log10_of_the_rate_per_s": {"ωB97M-V": -13.1, "PBE0-D3(BJ)": -15.5, "r²SCAN-D4": -16.2, "ωB97M(2)": -14.0, "CCSD(T)": -13.3}, "spread_across_methods_in_powers_of_ten": 3.1, "in_ωB97M-V": {"set_by": "the products' parting", "ΔH_kJ_per_mol": 401, "log10_of_the_prefactor_of_exp(−ΔH/RT)_per_s": 18.0}}}, "species": [{"species": "B(OH)2", "name": "dihydroxoboron", "formula": "H2BO2", "spin": "doublet", "⟨S²⟩_in_ωB97M-V": 0.752, "starts_relaxed": {"by the learned potential": 32, "by DFT, until clearly higher": 4}, "in_PBE0-D3(BJ)": {"bonds_to_the_centre": [{"ligand": "OH", "count": 2, "distances_Å": {"B–O": 1.348}, "bond_order": 1.23, "relaxed_force_constant_N_per_m": 651, "ligand's_intrinsic_charge_e": -0.19}], "angles_degrees": {"O–B–O": [120]}, "centre's_charge_e": {"intrinsic": 0.38, "Bader": 1.62}, "centre's_intrinsic_spin_population": 0.88, "dipole_moment_D": 1.55, "highest_filled_level_eV": -5.85, "orbital_gap_eV": 4.39, "zero_point_energy_kJ_per_mol": 83.4, "entropy_at_298_K_J_per_mol_K": 253, "strongest_harmonic_infrared_bands_[cm⁻¹,km/mol]": [[542, 148], [945, 284], [1216, 169], [1472, 302], [3939, 286]], "atoms_Å": "B 0.000 0.000 0.000; O 0.240 -0.596 -1.185; H 0.555 0.009 -1.855; O -0.450 -0.720 1.047; H -0.586 -0.196 1.835"}}, {"species": "B(OH)", "name": "hydroxoboron", "formula": "HBO", "spin": "singlet", "spins_tried": ["singlet", "triplet"], "starts_relaxed": {"by the learned potential": 14, "by DFT, until clearly higher": 6}, "in_PBE0-D3(BJ)": {"bonds_to_the_centre": [{"ligand": "OH", "count": 1, "distances_Å": {"B–O": 1.296}, "bond_order": 1.5, "relaxed_force_constant_N_per_m": 758, "ligand's_intrinsic_charge_e": -0.14}], "centre's_charge_e": {"intrinsic": 0.14, "Bader": 0.86}, "dipole_moment_D": 3.05, "highest_filled_level_eV": -7.08, "orbital_gap_eV": 6.23, "zero_point_energy_kJ_per_mol": 35.2, "entropy_at_298_K_J_per_mol_K": 219, "strongest_harmonic_infrared_bands_[cm⁻¹,km/mol]": [[581, 167], [1437, 166], [3862, 168]], "atoms_Å": "B 0.000 0.000 0.000; O -0.130 -1.162 -0.558; H 0.556 -1.836 -0.553"}}, {"species": "OH", "name": "hydroxyl radical", "formula": "HO", "smiles": "[OH]", "spin": "doublet", "⟨S²⟩_in_ωB97M-V": 0.753}], "run_times": ["search over shapes, conformers and spins, with the learned potential OrbMol-v2, 3 runs (2 to 5 atoms): 14 to 17 s each on 4 vCPUs (AMD EPYC, Intel Xeon).", "PBE0-D3(BJ) relaxations and vibrations, in the DFT code, 3 runs (2 to 5 atoms): 5 to 50 s each on 4 vCPUs (AMD EPYC).", "single points in four functionals, with PBE0's charges and bond orders, in the DFT code, 3 runs (2 to 5 atoms): 8 to 26 s each on 4 vCPUs (AMD EPYC).", "CCSD(T) in a triple-zeta basis, and MP2 in a quadruple-zeta one, in the DFT code, 3 runs (2 to 5 atoms): 3 to 17 s each on 4 vCPUs (AMD EPYC).", "PBE0-D3(BJ) single points of the two unrelaxed fragments, in the DFT code (3 atoms): 8 s on 4 vCPUs (AMD EPYC)."]}